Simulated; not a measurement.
{"material": "Bi₂Te₂Se on HfSeS", "family": "stacked monolayers of unlike semiconductors", "design": {"first": "HfSeS", "second": "Bi2Te2Se"}, "what": "The band offsets of one monolayer on another. The barrier for an electron is the second sheet's conduction edge less the first's, and for a hole the first's valence edge less the second's. Where a sheet's two faces are of different elements, the one named last faces the other sheet. A polar sheet's free structure may be given either way up. No sheet's stability was tested. Structures are Cartesian, in Å.", "method": "The programs are VASP 6.6.1 (our patched build r9) and our DFT code, both without spin polarisation. Each free sheet is relaxed in r²SCAN+rVV10 in VASP, within its structure type, after a rough relaxation in PBEsol. Its band edges against the vacuum are from HSE06 in VASP, plus a shift by spin–orbit coupling. Its r²SCAN edges, which are given for comparison, are also VASP's, without the coupling. For HfSeS, the spin–orbit shift is from r²SCAN in VASP. The rise in the vacuum level across HfSeS is from HSE06 in VASP, without the coupling. For Bi₂Te₂Se, the spin–orbit shift is the difference between HSE06's bands with and without the coupling, in our DFT code. That sheet's bands are then interpolated onto a finer k-mesh, with the help of r²SCAN's bands with the coupling, also from our DFT code. A slightly strained common cell gives the spacing, the binding and the dipole that joining makes, which is added to the offsets. The stack is relaxed in r²SCAN+rVV10 in VASP, with no dipole correction. Its binding and dipole are from single points in r²SCAN+rVV10 in our DFT code, with a dipole correction and without spin–orbit coupling. The common cell stands for a twisted or incommensurate stack, on which the spacing and binding depend. The sheets' mixing of states and screening of each other are left out, as are excitons, and an alloy is one ordered cell. The check against measurements used only VASP, with spin–orbit shifts from r²SCAN, so the steps in our DFT code are untested against measurement.", "check_against_measurements": {"summary": "No barrier for electrons was scored against a measurement in this family. Five between dichalcogenides of Mo, W or Pt were missed by 0.07 eV on average (Baranowski 2017, Li 2021, Catanzaro 2023, Zhao 2024, Zhang 2025). The one that was found for another sheet, from MoS₂ into BN, is converted from two measurements for holes that disagree (Xing 2020, Huberich 2026), and the calculation is 1.3 eV under their mean. The barrier for holes failed its check, mostly through doubtful measurements that it missed by up to 2.8 eV, as from WSe₂ into SnS₂ (Zribi 2019). It was 0.4 to 0.5 eV too small into BN from three dichalcogenides (Ulstrup 2019, Sushko 2020, Magorrian 2022), and 0.4 too large from MoSe₂ into PbI₂ (Xiao 2020). From WS₂ into GaS it is 0.97 eV, against 0.58 for stoichiometric GaS and 0.92 for a sulphur-poor film (Lu 2021). The least change below is a guess from those misses. No binding energy was checked.", "properties": {"barrier for electrons": {"bar": "unchecked", "least_change_taken_as_resolved": "0.6 eV"}}, "failed": {"barrier for holes": "an error in a change of 1.12 eV, against a bar of 0.35 and 1.07 for predicting no change, mostly through three doubtful measurements among nine"}}, "caution": "Some of these results are doubtful; see the notes after them.", "first": {"name": "HfSeS", "formula": "HfSeS", "structure_type": "octahedra, like CdI₂", "edges_against_the_facing_vacuum_eV": {"r2SCAN": {"valence": -6.076, "conduction": -4.917}, "HSE06": {"valence": -6.325, "conduction": -4.769}, "HSE06_with_spin_orbit_shift": {"valence": -6.178, "conduction": -4.767}}, "edges_in_this_cell's_zone": ["Γ", "M"], "gap_eV": 1.411, "least_direct_gap_eV": 2.289, "vacuum_rise_from_far_to_facing_side_eV": -0.069, "before_relaxing": {"symbols": ["S", "Hf", "Se"], "cell": [[3.6465, 0.0, 0.0], [-1.82325, 3.157962, 0.0], [0.0, 0.0, 17.129279]], "positions": [[-0.0, 2.105308, 7.0], [0.0, 0.0, 8.438812], [1.82325, 1.052654, 10.129279]]}, "relaxed": {"symbols": ["S", "Hf", "Se"], "cell": [[3.689182, 0.0, 0.0], [-1.844591, 3.194925, 0.0], [0.0, 0.0, 16.992775]], "positions": [[-0.0, 2.12995, 7.0], [-0.0, 0.0, 8.385896], [1.844591, 1.064975, 9.992775]]}}, "second": {"name": "Bi2Te2Se", "formula": "Bi2Te2Se", "structure_type": "five planes, like Bi₂Te₃", "edges_against_the_facing_vacuum_eV": {"r2SCAN": {"valence": -5.644, "conduction": -4.463}, "HSE06": {"valence": -5.813, "conduction": -4.451}, "HSE06_with_spin_orbit_shift": {"valence": -5.609, "conduction": -5.103}}, "edges_in_this_cell's_zone": ["0.14 Å⁻¹ from Γ", "Γ"], "gap_eV": 0.506, "least_direct_gap_eV": 0.747, "vacuum_rise_from_far_to_facing_side_eV": 0.0, "before_relaxing": {"symbols": ["Te", "Bi", "Se", "Bi", "Te"], "cell": [[4.5, 0.0, 0.0], [-2.25, 3.897114, 0.0], [0.0, 0.0, 19.19308]], "positions": [[0.0, 0.0, 7.0], [0.0, 2.598076, 8.5], [2.25, 1.299038, 9.59654], [0.0, 0.0, 10.69308], [0.0, 2.598076, 12.19308]]}, "relaxed": {"symbols": ["Te", "Bi", "Se", "Bi", "Te"], "cell": [[4.287766, 0.0, 0.0], [-2.143883, 3.713314, 0.0], [0.0, 0.0, 21.246226]], "positions": [[0.0, 0.0, 7.0], [0.0, 2.475543, 8.760946], [2.143883, 1.237771, 10.623113], [-0.0, 0.0, 12.48528], [0.0, 2.475543, 14.246226]]}}, "alignment": "type I, with both carriers lowest in Bi₂Te₂Se", "barriers_from_first_into_second_eV": {"electron": -0.407, "hole": -0.497}, "stack": {"principal_strains": [[0.0033, 0.0033], [-0.0032, -0.0032]], "spacing_A": 3.514, "rigid_binding_meV_per_A2": 13.17, "rise_of_second_sheet_by_the_dipole_eV": -0.071, "before_relaxing": {"symbols": ["S", "Hf", "Se", "S", "Hf", "Se", "S", "Hf", "Se", "S", "Hf", "Se", "Te", "Bi", "Se", "Bi", "Te", "Te", "Bi", "Se", "Bi", "Te", "Te", "Bi", "Se", "Bi", "Te"], "cell": [[7.402536, 0.0, 0.0], [-3.701268, 6.410783, 0.0], [0.0, 0.0, 27.731001]], "positions": [[-0.0, 2.136928, 9.992775], [0.0, 0.0, 8.606879], [1.850634, 1.068464, 7.0], [-1.850634, 5.342319, 9.992775], [-1.850634, 3.205392, 8.606879], [-0.0, 4.273856, 7.0], [3.701268, 2.136928, 9.992775], [3.701268, 0.0, 8.606879], [5.551902, 1.068464, 7.0], [1.850634, 5.342319, 9.992775], [1.850634, 3.205392, 8.606879], [3.701268, 4.273856, 7.0], [4.011268, 2.306928, 20.731001], [2.777512, 0.17, 18.970055], [1.543756, 2.306928, 17.107888], [4.011268, 2.306928, 15.245721], [2.777512, 0.17, 13.484775], [0.31, 4.443856, 20.731001], [-0.923756, 2.306928, 18.970055], [-2.157512, 4.443856, 17.107888], [0.31, 4.443856, 15.245721], [-0.923756, 2.306928, 13.484775], [0.31, 0.17, 20.731001], [2.777512, 4.443855, 18.970055], [5.245024, 0.17, 17.107888], [0.31, 0.17, 15.245721], [2.777512, 4.443855, 13.484775]]}, "relaxed": {"symbols": ["S", "Hf", "Se", "S", "Hf", "Se", "S", "Hf", "Se", "S", "Hf", "Se", "Te", "Bi", "Se", "Bi", "Te", "Te", "Bi", "Se", "Bi", "Te", "Te", "Bi", "Se", "Bi", "Te"], "cell": [[7.402536, 0.0, 0.0], [-3.701268, 6.410783, 0.0], [0.0, 0.0, 27.7526]], "positions": [[0.00339, 2.136195, 9.978105], [8.7e-05, -0.000162, 8.602159], [1.851499, 1.068131, 7.000263], [-1.852456, 5.340232, 9.984614], [-1.851099, 3.20554, 8.601032], [-0.000242, 4.274108, 7.000749], [3.701721, 2.137726, 9.988297], [3.701241, 0.000401, 8.60091], [5.551583, 1.068802, 7.000577], [1.848787, 5.34434, 9.982131], [1.851046, 3.205128, 8.601256], [3.701047, 4.273657, 7.0], [4.011187, 2.306881, 20.752529], [2.777485, 0.169955, 18.987761], [1.543072, 2.306889, 17.125496], [4.011247, 2.306992, 15.263992], [2.778897, 0.172416, 13.49532], [0.310073, 4.443936, 20.752234], [-0.923638, 2.306794, 18.987771], [-2.156377, 4.444669, 17.125011], [0.309608, 4.444174, 15.26568], [-0.928517, 2.307054, 13.499669], [0.309771, 0.170024, 20.7526], [2.777374, 4.444001, 18.98773], [5.24503, 0.169151, 17.125916], [0.310153, 0.169535, 15.265192], [2.780711, 4.441265, 13.496515]]}}, "notes_on_the_results": {"warnings": ["One barrier is too near zero for this method to settle the type of alignment."]}, "run_times": ["HSE06 bands of a free sheet in our DFT code, on 12×12 k-points (5 atoms): 20 s on 16 vCPUs (Intel Xeon).", "HSE06 bands of a free sheet with spin–orbit coupling in our DFT code, on 12×12 k-points (5 atoms): 940 s on 16 vCPUs (Intel Xeon).", "r²SCAN bands of a free sheet with spin–orbit coupling in our DFT code, on 24×24 k-points (5 atoms): 44 s on 16 vCPUs (AMD EPYC).", "single point in r²SCAN+rVV10, in our DFT code, 3 runs (12 to 27 atoms): 25 to 68 s each on 8 vCPUs (AMD EPYC, Intel Xeon)."]}